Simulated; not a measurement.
{"fragment": "HF", "formula": "HF", "covered_by": "F*, 14 in the cell, or 14.4 a nm²", "face": "CsCl-type RuSi(110)", "about": "Part of a network of reactions for the thermal atomic layer deposition of RuSi on itself. The slab was cut from the crystal at rev-vdW-DF2's lattice (a = 2.931 Å), and is 6.3 Å thick, with its lowest 50% of atoms held and Ru and Si outermost. In rev-vdW-DF2 it had the lowest surface energy of 8 endings of 5 low-index faces that aren't polar, each in its smallest cell, at chemical potentials midway between those of the film's equilibria with its two neighbouring solids. In rev-vdW-DF2's tests of this slab with Cl, CO and an adatom, a finer k-mesh than the energies' moved an energy of adsorption by up to 0.03 eV (1.5%), a wider cell (where the site was the same) by 0.02 eV (1.1%), and more held layers by 0.04 eV (2.2%), where the percentages are of those energies' mean size. The film is taken to be this form of the crystal, though it may grow in another, or be amorphous.", "method": "Plane-wave PAW DFT in our DFT code. rev-vdW-DF2 made the structures and vibrations, from starts that learned potentials proposed, and r²SCAN+rVV10, optB88-vdW and RPBE are single points on those structures. optB88-vdW is close kin to rev-vdW-DF2, so their agreement shows little. RPBE has no dispersion, so it binds large fragments too weakly, to the slab and to each other. A star marks what is adsorbed. Energies are electronic, with no zero-point energy unless they say so. PET-MAD ran with D3 dispersion. The slab is Ru32Si32, with its lowest 32 atoms held, in a cell of 0.97 nm² by 22.5 Å, with a dipole correction. Its k-mesh is 2×2 shifted for structures and 3×3 for energies, which are extrapolated from a Gaussian smearing of 0.2 eV. Each energy had a search for lower electronic states. rev-vdW-DF2's also tested for a magnet, and the other methods have spin only where it found one. In a bond or a structure the slab's atoms are marked (s) and the layer's (l), and z is from the slab's highest atom under the layer alone. Atoms count as bonded within 1.22 times the sum of their covalent radii plus 0.1 Å, and hollows of different stacking aren't told apart. Wavenumbers are with the slab held still, so by the reduced mass the stretch of a bond to one of its atoms is too low, by up to about half where that atom is much the lighter. The layer is held still too, so the stretch of a heavy atom's bond to one of its light atoms can be several times too low. The layer's copies are spectators, and whatever the equation names is added to them. Every structure has that same count, which stay whole on the slab but are arranged anew, and its energy is taken against the layer alone, as its own search arranged it, which needn't be the lowest way. What is added can squeeze the spectators into the rest of a small cell, which can cost more than on a wide face at this coverage. Only a metal atom that is added, bare or in a complex, may bond to spectators, and not if one of its ligands is their like. Any other bond to one counts as another species, and so as another step. Whether such a layer would form, or last at a process's temperature, isn't tested here.", "the_layer_alone_in_rev-vdW-DF2": {"copies_by_their_bonds": {"F to 1 Si": 8, "F to 1 Ru and 1 Si": 6}, "it_rebuilds_the_face": "It moves atoms of the slab by up to about 1.8 Å."}, "known_errors": ["Against 9 binding energies of H, O and small molecules on Ru, Rh and Ir, derived from measurements, the mean absolute error was 0.33 eV (29% of the mean size) in rev-vdW-DF2, 0.49 (43%) in r²SCAN+rVV10, 0.33 (29%) in optB88-vdW and 0.29 (25%) in RPBE. In rev-vdW-DF2, all of them were too strong. RPBE's error is mostly that of NH₃ and two alkanes, which it binds too weakly or not at all. In rev-vdW-DF2, 7 differences between them of over 0.2 eV (0.61 on average) were 25% off, and 100% had the right sign. So rev-vdW-DF2 missed our pass mark (0.2 eV and 25%, with differences under 50% off and 85% right in sign). Trends between faces are barely tested. No measured case had a halogen, a precursor or a large ligand, or was on Mo or a compound.", "That check is of clean faces. Among spectators only two values were checked, water's binding among O on Ru and CO's barrier to burning among O on Rh (with 0.44 of a layer, against the measured 0.5), and the mean absolute error was 0.18 eV (20% of the mean size) in rev-vdW-DF2, 0.33 (37%) in r²SCAN+rVV10, 0.18 (21%) in optB88-vdW and 0.27 (30%) in RPBE. These are too few for a pass.", "A lower arrangement may exist. A fragment that is no step's reactant has seldom had such a start.", "Of 161 random states and tops on covered faces, a search twice as long from another seed found one lower by over 0.1 eV for 29 (18%), by 1.12 eV at most, and only a higher one for 25. It found one for 1 of the 2 that had none.", "In 14 random cases with no spin in the narrower cells, VASP's r²SCAN+rVV10 gave the saddles' heights over their two ends within 0.008 eV of this program's on average (1.0% of their mean size), and 0.04 eV at worst."], "search": "The learned potential PET-MAD relaxed 128 starts, and then 128 changes to the lowest. Some were set aside, as it bonded to a spectator (17 starts); one of the slab's atoms left its site (9 starts); a spectator rose out of contact with the slab (3 starts); it broke up (1 start). Another learned potential relaxed the lowest again. DFT relaxed 6 of the proposed structures. The given state is from one that was taken from the path of a step.", "reaction": "HF(g) → HF*", "its_energy_eV": {"covered": {"rev-vdW-DF2": -0.31, "r²SCAN+rVV10": -0.51, "optB88-vdW": -0.34, "RPBE": 0.28, "range": "0.79 eV, 219% of their mean size (0.20 eV without RPBE)", "signs": "differ, but only by RPBE's"}, "clean": {"rev-vdW-DF2": -0.18, "r²SCAN+rVV10": -0.21, "optB88-vdW": -0.2, "RPBE": -0.05}}, "rise_from_the_clean_face_eV": {"rev-vdW-DF2": -0.13, "r²SCAN+rVV10": -0.3, "optB88-vdW": -0.13, "RPBE": 0.33, "range": "0.63 eV, 283% of their mean size (0.17 eV without RPBE)", "signs": "differ, but only by RPBE's"}, "in_rev-vdW-DF2": {"bonded": "F to 1 Ru", "bonded_on_the_clean_face": "no bond to the slab", "bonds_to_the_slab_Å": {"F1–Ru(s)": [2.32]}, "own_bonds_Å": {"F1–H2": 0.97}, "bader_charge_e": 0.03, "bader_charges_e": {"F1": -0.7, "H2": 0.73}, "work_function_eV": {"the_layer_alone": 7.01, "with_it": 6.86}, "wavenumbers_cm-1": "180 195 256 643 805 3279", "to_the_nearest_spectators_Å": ["H2–F(l) 1.58", "H2–F(l) 2.46", "F1–F(l) 2.63"], "structure_Å": "F1 0.00 0.00 0.55; H2 -0.22 0.92 0.75; Ru(s) 0.23 -0.09 -1.75; F(l) -0.71 2.32 0.20; F(l) -2.56 0.98 1.50; F(l) 0.28 -2.58 0.14"}, "notes": ["HF* is bound differently on the clean face (no bond to the slab), so the two faces' values are of unlike states."], "doubts": ["Some of these results are doubtful; see the notes after them."], "notes_on_the_results": {"doubts": ["HF*, with the layer, moves an atom of the slab by about 2.23 Å, so it doesn't simply lie on the face as that was cut.", "In rev-vdW-DF2 3 of 6 starts of HF* didn't stay as they were. The lowest of those moved an atom of the surface by 2.5 Å, 0.22 eV above the given state.", "The layer itself may not last. In rev-vdW-DF2 a structure of it in which one of the slab's atoms left its site lay 0.85 eV lower, and was set aside."]}, "run_times": ["a search for a fragment's layers with the learned potential PET-MAD (84 atoms): 1,757 s on 16 vCPUs (AMD EPYC).", "anneals by molecular dynamics, and relaxations with a learned potential, and not DFT (78 atoms): 114 s on one shared H100.", "relaxations with a learned potential, and not DFT, 2 runs (78 to 80 atoms): 2 s each on one shared H100.", "rev-vdW-DF2 relaxation of a slab in our DFT code, 11 runs (78 to 80 atoms): 73 to 478 s each on 16 vCPUs (AMD EPYC, Intel Xeon).", "rev-vdW-DF2 single point on a slab in our DFT code, with a search for lower electronic states, 5 runs (78 to 80 atoms): 17 to 397 s each on 16 vCPUs (AMD EPYC, Intel Xeon).", "a search for a fragment's poses with the learned potential PET-MAD (66 atoms): 82 s on 16 vCPUs (AMD EPYC).", "a search for a fragment's poses among spectators with the learned potential PET-MAD (80 atoms): 1,134 s on 16 vCPUs (AMD EPYC).", "r²SCAN+rVV10 single point on a slab in our DFT code, with a search for lower electronic states, 3 runs (78 to 80 atoms): 81 to 143 s each on 16 vCPUs (AMD EPYC).", "optB88-vdW single point on a slab in our DFT code, with a search for lower electronic states, 3 runs (78 to 80 atoms): 37 to 81 s each on 16 vCPUs (AMD EPYC, Intel Xeon).", "RPBE single point on a slab in our DFT code, with a search for lower electronic states, 3 runs (78 to 80 atoms): 23 to 26 s each on 16 vCPUs (AMD EPYC).", "rev-vdW-DF2 force constants of an adsorbate by finite differences in our DFT code (80 atoms): 120 s on 16 vCPUs (AMD EPYC)."]}